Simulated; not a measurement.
{"formula": "Ca2Pt4AlGe3", "space_group": "P-4m2", "property": "optical response and colour of a metal", "method": {"name": "r²SCAN", "program": "dft", "known_error": "In our tests on 21 metals, its reflectance near 633 nm missed the measured one by 4 percentage points in the median, but by 19 to 28 in copper, TiN and AuAl₂, and in an earlier test by 38 in VN."}, "notes": ["The spectrum is that of independent particles, without local fields or spin–orbit coupling. The free electrons' damping isn't calculated, but taken as 0.1 eV. The transitions between bands are smeared by 0.1 eV, and their lifetimes, which would smooth peaks and dips, are left out.", "A reflectance is a flat surface's at normal incidence, and the colour is that of its mirror reflection in daylight. They and ε are means over polarisations. The film is free-standing and has that mean ε, and the sunlight is AM1.5G. The sphere is far smaller than the wavelength, and a value for a range is a mean over photon energy.", "The lowest plasmon is taken as the first energy at which ε₁ rises through zero with an ε₂ under 2, or under 5 if that zero is sharp. The strongest peak of energy loss can lie far higher. Over 8 eV ε₁ often grazes zero, so the plasmon can be many eV wide, and another zero could have counted. Its energy hasn't been tested against measurement."], "structure": {"cell": {"a": 4.192, "c": 10.55}, "sites": [["Ca", "2g", 0, 0.5, 0.2493], ["Pt", "1a", 0, 0, 0], ["Pt", "1b", 0.5, 0.5, 0], ["Pt", "2g", 0, 0.5, 0.6335], ["Al", "1c", 0.5, 0.5, 0.5], ["Ge", "1d", 0, 0, 0.5], ["Ge", "2g", 0, 0.5, 0.8657]], "relaxed_in": "r²SCAN", "starting_structure": "a calculated one from the Alexandria database"}, "values": {"unscreened_plasma_energy_of_free_electrons_eV": 4.48, "least_unscreened_plasma_energy_over_polarisations_eV": 2.96, "polarisation_of_plasmon_and_onset": "across c", "lowest_plasmon_eV": 15.03, "interband_onset_eV": null, "reflectance_percent": {"450 nm": 48, "550 nm": 57, "633 nm": 65, "650 nm": 65}, "permittivity_at_633_nm": {"ε1": -10, "ε2": 13}, "interband_ε2": {"0.5 eV": 85, "0.75 eV": 61, "1 eV": 34, "1.25 eV": 23, "1.5 eV": 18, "2 eV": 12, "3 eV": 6.7, "5 eV": 6.8}, "plasmonic_quality_−ε1/ε2_at_633_nm": 0.78, "colour_CIELAB": {"L*": 81, "a*": 1, "b*": 10, "C*": 10}, "sunlight_absorbed_by_an_opaque_piece_percent": 36, "daylight_through_a_10_nm_film_percent": 39, "width_of_hyperbolic_range_eV": 0.0, "absorption_of_a_small_sphere_in_water_um2_per_um3": {"400 to 700 nm": 29, "700 to 1350 nm": 5.8}, "mean_interband_ε2_from_800_to_2500_nm": 41}, "ground_state": {"method": "r²SCAN", "program": "dft", "energy_above_hull_meV_per_atom": 21, "magnetic_order": "none"}, "notes_on_the_results": {"notes": ["The free electrons' plasma energy is 4.48 eV (5.1 across c and 3.0 along c). The plasmon is given for light polarised across c, where the crystal conducts best. That polarisation's ε₁ first rises through zero at 2.93 eV, but with an ε₂ of 8.1 that is too damped to count as a plasmon. The lowest zero that is sharp, or has little loss, is the plasmon at 15.03 eV. By axis, the lowest plasmons are: none under 8 eV (a zero at 2.93 eV is too damped) across c and 3.19 eV (a zero at 0.22 eV is too damped) along c.", "For light polarised across c, the ε₂ of the transitions between bands is already over 1 at 0.3 eV, the lowest energy that is looked at, so no onset is given. A clear window, in which it stays under 1 just above the plasmon, is looked for only where the plasmon lies under 5 eV.", "At 633 nm, by axis, ε is −6.5 + 13i across c and −18 + 14i along c. Depending on the polarisation, it reflects 59% across c and 77% along c, a contrast of 18 points.", "Between 0.5 and 5 eV, a small sphere of it in water absorbs with its most prominent peak at 2.87 eV, where its cross-section for each volume is 48 μm² per μm³ and ε is −3.1 + 3.9i for the polarisation that absorbs most. The sphere's plasmon needs ε₁ near −3.5 and a small ε₂.", "From 5.47 eV to 7.48 eV, ε₁ is negative for one polarisation and positive for another, and that is the widest of several such stretches. But to count as hyperbolic it has to be larger in size than ε₂ in both, and no such range is 0.05 eV wide. Within that stretch it comes nearest at 6.39 eV, where ε is 1.1 + 5.8i across c and −1.1 + 5.9i along c."]}, "run_times": {"this_property": ["r²SCAN single point with independent-particle optics (10 atoms, 324 k-points, 162-point k-mesh for the optics, 158 bands, k·p interpolation between the k-points): 2.0 min on 4 vCPUs (AMD EPYC)."]}}